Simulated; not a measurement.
{"formula": "TaFeSb", "space_group": "F-43m", "property": "refractive index and optical absorption", "method": {"name": "r²SCAN by independent particles, moved to HSE06's gap, without excitons, local fields, phonons or spin–orbit coupling", "program": "dft", "known_error": "In our tests on 54 crystals with direct gaps over 1.2 eV, it missed the refractive index measured below the gap by 3% on average, while Abbe numbers were about a quarter too high, and absorption near the edge was often only half the measured."}, "notes": ["The onsets share the error of HSE06's gap. In our tests on eight compounds of Cr, Fe, Co or Ni without moments, HSE06's gap was always wider than the measured one, by 0.5 to 2.3 eV, about as much as it lay above plain r²SCAN's."], "caution": "Some of these results are doubtful; see the notes after them.", "structure": {"cell": {"a": 5.914}, "sites": [["Ta", "4a", 0, 0, 0], ["Fe", "4c", 0.25, 0.25, 0.25], ["Sb", "4b", 0.5, 0.5, 0.5]], "relaxed_in": "r²SCAN", "starting_structure": "a calculated one from the Alexandria database"}, "values": {"refractive_index_at_long_wavelengths": 4.08, "electronic_permittivity": 16.7, "refractive_index_at_589_nm": 4.86, "abbe_number": null, "onset_of_direct_absorption_at_1_per_μm_eV": 2.45, "onset_above_band_gap_eV": 0.87, "onset_of_direct_absorption_at_10_per_μm_eV": 2.81, "direct_absorption_at_589_nm_per_μm": 0, "efficiency_of_an_ideal_solar_cell_0.5_μm_thick_by_direct_absorption_percent": 7.6}, "ground_state": {"method": "r²SCAN", "program": "dft", "energy_above_hull_meV_per_atom": 0, "magnetic_order": "none"}, "notes_on_the_results": {"notes": ["Every transition is moved up by 0.71 eV, which makes the least direct gap 2.42 eV, as in HSE06. The band gap in HSE06 is 1.59 eV, and without phonons nothing is absorbed between the two.", "The transition across r²SCAN's least direct gap, at X, is allowed: its Kane energy 2|p|²/m is 1.00 eV, as a mean over polarisations.", "Up to 9 eV, the mean ε₂, smoothed, has peaks of 46 at 3.1 eV, 21 at 4.4 eV and 15 at 6.0 eV.", "The index rises by 1.0563 from 656 to 486 nm, for an Abbe number of 3.7, which doesn't count, since the crystal absorbs at or near those wavelengths.", "Sunlight (AM1.5G) offers 26.0 mA/cm² above the band gap of 1.59 eV, of which a film 500 nm thick on a mirror, with no reflection at its front, absorbs 6.6 by direct transitions. With only the radiative loss of a perfect absorber with that gap, a film's efficiency would be 7.6%. With so indirect a gap a real film also absorbs with a phonon's help, as silicon does, and could be far more efficient.", "The remaining notes are on the crystal's structure and ground state.", "Without spin–orbit coupling, a narrow gap in r²SCAN of a compound of Sb, Te, Hg or Tl can be too wide as well as too narrow."]}, "run_times": {"this_property": ["HSE06 single point with band energies (3 atoms, 7×7×7 k-mesh, bands at 4 k-points): 17 s on 16 vCPUs (AMD EPYC).", "r²SCAN single point with independent-particle optics, 2 runs (3 atoms, 7×7×7 k-mesh): 8 s (1 k-point for the optics, 16 empty bands) and 20 s (22 empty bands) on 4 vCPUs (AMD EPYC).", "Together these used 6.4 vCPU-minutes."]}}